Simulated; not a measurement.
{"formula": "Zr2Cu5Al", "space_group": "Pbam", "property": "optical response and colour of a metal", "method": {"name": "r²SCAN", "program": "dft", "known_error": "In our tests on 21 metals, its reflectance near 633 nm missed the measured one by 4 percentage points in the median, but by 19 to 28 in copper, TiN and AuAl₂, and in an earlier test by 38 in VN."}, "notes": ["The spectrum is that of independent particles, without local fields or spin–orbit coupling. The free electrons' damping isn't calculated, but taken as 0.1 eV. The transitions between bands are smeared by 0.1 eV, and their lifetimes, which would smooth peaks and dips, are left out.", "A reflectance is a flat surface's at normal incidence, and the colour is that of its mirror reflection in daylight. They and ε are means over polarisations. The film is free-standing and has that mean ε, and the sunlight is AM1.5G. The sphere is far smaller than the wavelength, and a value for a range is a mean over photon energy.", "r²SCAN puts the filled d bands of Cu too high, so any transitions from them begin too low, in a true metal by some tenths of an eV.", "The lowest plasmon is taken as the first energy at which ε₁ rises through zero with an ε₂ under 2, or under 5 if that zero is sharp. The strongest peak of energy loss can lie far higher. Over 8 eV ε₁ often grazes zero, so the plasmon can be many eV wide, and another zero could have counted. Its energy hasn't been tested against measurement."], "structure": {"cell": {"a": 4.788, "b": 12.207, "c": 4.031}, "sites": [["Zr", "4g", 0.2431, 0.1616, 0], ["Cu", "2b", 0, 0, 0.5], ["Cu", "4g", 0.248, 0.4357, 0], ["Cu", "4h", 0.2444, 0.3102, 0.5], ["Al", "2d", 0, 0.5, 0.5]], "relaxed_in": "r²SCAN", "starting_structure": "a calculated one from the Alexandria database"}, "values": {"unscreened_plasma_energy_of_free_electrons_eV": 3.53, "least_unscreened_plasma_energy_over_polarisations_eV": 2.76, "polarisation_of_plasmon_and_onset": "along c", "lowest_plasmon_eV": 14.53, "interband_onset_eV": null, "reflectance_percent": {"450 nm": 49, "550 nm": 54, "633 nm": 59, "650 nm": 59}, "permittivity_at_633_nm": {"ε1": -4.6, "ε2": 23}, "interband_ε2": {"0.5 eV": 58, "0.75 eV": 41, "1 eV": 31, "1.25 eV": 28, "1.5 eV": 27, "2 eV": 22, "3 eV": 13, "5 eV": 7.8}, "plasmonic_quality_−ε1/ε2_at_633_nm": 0.2, "colour_CIELAB": {"L*": 79, "a*": 1, "b*": 5, "C*": 6}, "sunlight_absorbed_by_an_opaque_piece_percent": 42, "daylight_through_a_10_nm_film_percent": 25, "width_of_hyperbolic_range_eV": 0.0, "absorption_of_a_small_sphere_in_water_um2_per_um3": {"400 to 700 nm": 16, "700 to 1350 nm": 5.1}, "mean_interband_ε2_from_800_to_2500_nm": 35}, "ground_state": {"method": "r²SCAN", "program": "dft", "energy_above_hull_meV_per_atom": 60, "magnetic_order": "none"}, "notes_on_the_results": {"notes": ["The free electrons' plasma energy is 3.53 eV (3.5 along a, 2.8 along b and 4.2 along c). The plasmon is given for light polarised along c, where the crystal conducts best. That polarisation's ε₁ first rises through zero at 2.04 eV, but with an ε₂ of 14 that is too damped to count as a plasmon. The lowest zero that is sharp, or has little loss, is the plasmon at 14.53 eV.", "For light polarised along c, the ε₂ of the transitions between bands is already over 1 at 0.3 eV, the lowest energy that is looked at, so no onset is given. A clear window, in which it stays under 1 just above the plasmon, is looked for only where the plasmon lies under 5 eV.", "At 633 nm, by axis, ε is −6.4 + 31i along a, −6.6 + 24i along b and −0.61 + 15i along c. Depending on the polarisation, it reflects 64% along a, 62% along b and 49% along c, a contrast of 15 points.", "The absorption of a small sphere of it in water has no strong, clear peak between 0.5 and 5 eV, but rises to 61 μm² per μm³ by 5 eV. The sphere's plasmon needs ε₁ near −3.5 and a small ε₂.", "From 2.05 eV to 3.92 eV, ε₁ is negative for one polarisation and positive for another, and that is the widest of several such stretches. But to count as hyperbolic it has to be larger in size than ε₂ in both, and no such range is 0.05 eV wide. Within that stretch it comes nearest at 3.26 eV, where ε is −3.5 + 13i along a, −2.8 + 12i along b and 3.3 + 12i along c."]}, "run_times": {"this_property": ["r²SCAN single point with independent-particle optics (16 atoms, 270 k-points, 135-point k-mesh for the optics, 216 bands, k·p interpolation between the k-points): 4.0 min on 4 vCPUs (Intel Xeon)."]}}